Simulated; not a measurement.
{"formula": "SnS2", "space_group": "P-3m1", "property": "vacancy", "of": {"defect": "S vacancy", "charge": 0}, "method": {"name": "r²SCAN+rVV10 supercell, relaxed in a fixed cell", "program": "dft", "known_error": "In 25 pure metals the vacancy's energy was 0.3 eV from the measured one on average and up to 1.1 eV off, and five vacancies other than O's in compounds with a gap were 0.2 to 1.1 eV too low; no alloy or metallic compound was checked, and of magnetic compounds only two oxides, whose O vacancies were 0.3 and 0.9 eV too high."}, "notes": ["It is in a supercell of 72 atoms that repeats every 11.9 Å.", "In the compound the chemical potential of S is at most its element's, and wherever it is lower, the vacancy costs less by as much.", "Only the neutral defect was calculated, though in a crystal with a gap a charged one may cost less.", "The values leave out spin–orbit coupling.", "The remaining notes are on the crystal's structure and ground state.", "The gap in r²SCAN+rVV10 is typically 20 to 30% too narrow, by our tests."], "structure": {"cell": {"a": 3.661, "c": 5.965}, "sites": [["Sn", "1a", 0, 0, 0], ["S", "2d", "1/3", "2/3", 0.2455]], "relaxed_in": "r²SCAN+rVV10", "starting_structure": "a calculated one from the Materials Project"}, "values": {"formation_energy_with_its_atom_put_in_its_element_eV": 2.24, "the_same_with_no_atom_moved_eV": 2.68, "element_as": "orthorhombic S₈ (space group Fddd)", "change_of_net_moment_muB": 0.0}, "ground_state": {"method": "r²SCAN+rVV10", "program": "dft", "energy_above_hull_meV_per_atom": 0, "magnetic_order": "none"}, "notes_on_the_results": {"notes": ["Relaxing moves the nearest atoms: 3 Sn by between 0.50 Å inwards and 0.34 Å outwards.", "The crystal's gap in r²SCAN+rVV10 is 1.73 eV, and the vacancy leaves 2.0 electrons in it, about 0.8 eV above the valence band.", "A learned potential (PET-OMat) gave DFT its first guess. It also pushed the atoms around this vacancy to look for other minima, and the lowest that it reached in that way led DFT to the form that counts. Such a search can miss a still lower one. Also relaxed: the same site from its first guess, 0.32 eV higher (its largest move is S's 0.10 Å and its highest filled level lies about 0.9 eV above the valence band)."]}, "run_times": {"this_property": ["The learned potential PET-OMat, relaxations of a supercell with a vacancy (71 atoms, 1 defect position): 27 s on 16 vCPUs (Intel Xeon).", "r²SCAN+rVV10 relaxation in a fixed cell, 3 runs (2×2×2 k-mesh): from 5.7 min (72 atoms, 5 steps) to 8.4 min (71 atoms, 6 steps) on 16 vCPUs, summing to 21 min.", "r²SCAN+rVV10 single point, 6 runs (71 atoms): from 36 s (2×2×2 k-mesh) to 3.5 min (2×2×2 k-mesh, spin-polarised) on 16 vCPUs, summing to 13 min.", "r²SCAN+rVV10 single point, 2 runs (3 atoms): 2 s (192 k-points) and 3 s (288 k-points) on 4 vCPUs (Intel Xeon).", "Together these used 9.2 vCPU-hours.", "Its runs, timed or not, include those on the perfect crystal, but not any shared ones behind its element's energy."]}}